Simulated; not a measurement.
{"film": "MoSi2", "face": "tetragonal MoSi₂(112)", "precursor": "MoO2Br2", "co_reactants": ["SiH3CH3"], "about": "A calculated cycle of thermal atomic layer deposition (ALD), in growth on one face of the film itself, so it says nothing of nucleation on another material. Its values are calculated, and use a measurement only where they say so. The precursor and the process may never have been tried, and volatility wasn't calculated. * marks an adsorbed species, (g) a gas and (s) a solid. Formulas show which atoms are joined, and no multiple bonds.", "caveat": "In rev-vdW-DF2's tests of this slab with Cl, CO and an adatom, a finer k-mesh than the energies' moved an energy of adsorption by up to 0.02 eV (1.8%), a wider cell (where the site was the same) by 0.03 eV (2.3%), and more held layers by 0.09 eV (7.4%), where the percentages are of those energies' mean size. Its outer atoms shift off their symmetric places, in patterns that lie within 0.02 eV a cell of one another. The film is taken to be this form of the crystal, though it may grow in another, or be amorphous.", "series": ["Thermal ALD on tetragonal MoSi₂(112) with SiH3CH3, in which the metal's precursor changes", "Thermal ALD on tetragonal MoSi₂(112) from MoO2Br2, in which the co-reactant changes", "Thermal ALD from MoO2Br2 and SiH3CH3, in which the film or its face changes"], "conditions": "MoO2Br2 at 10 Pa for 2 s, then SiH3CH3 at 100 Pa for 10 s, each followed by 5 s in vacuum.", "method": {"slab": "The slab was cut from the crystal at rev-vdW-DF2's lattice (a = 3.215, c = 7.867 Å), and is 8.3 Å thick, with its lowest 57% of atoms held and Si outermost. In rev-vdW-DF2 it had the lowest surface energy of 19 endings of 9 low-index faces that aren't polar, each in its smallest cell, at chemical potentials midway between those of the film's equilibria with its two neighbouring solids.", "dft": "Plane-wave PAW DFT in our DFT code. Each adsorbed fragment and each step was calculated alone on a slab about 11 to 14 Å wide. Learned potentials proposed poses and paths, and rev-vdW-DF2 gave the structures and the adsorbates' harmonic vibrations. r²SCAN+rVV10, optB88-vdW and RPBE are single points on those. optB88-vdW is close kin to rev-vdW-DF2, so their agreement shows little. RPBE has no dispersion, and can leave a molecule unbound on those structures, which acts as a false barrier to its landing, so its kinetics means little for bulky precursors.", "network": "The steps were listed by rule: the loss of each ligand, the scissions of small fragments, chosen transfers of H and of ligands, and the ways to volatile products. A step outside that list may be faster. A metal complex or silane that any of our cycles doses is taken only in the pose in which it lands, even where a step makes it on the face. Some have a form that is lower by 0.2 to about 2 eV, so such a step can be far too slow. No step here joins C* to C2*, which can matter. ", "rates": "Harmonic transition-state theory, on the adsorbates' own modes less a saddle's lowest, with those under 50 cm⁻¹ raised to that, and ideal gases with their full entropy. There's no tunnelling, and equivalent paths count once. Diffusion and a molecule's landing in its adsorbed state are assumed to have no barrier. An atom joins or leaves a solid, with no barrier, as a bare adatom. On a flat face a lone one usually lies well above the solid, so the last ligand may leave more easily at a real step or island. A metal atom can also do so with one of the face's O, as at a kink, and in a further run with one halogen. Either can give etching, which may or may not be real. Where DFT's layers of a compound film's own elements, or of Al or Zn, gather into islands, atoms also pass straight between those and the solids, which can speed etching as well as growth, though a step's values are a lone adatom's. Other atoms first have to leave theirs.", "simulation": "Our own mean-field rate equations, with 15 sites a nm² and nothing fitted to measurements, ran from the clean face for up to 100 cycles. Residues can go on building up for thousands, so even a growth that isn't marked as still changing may later fall, or stop. By-products never return, one with a metal, Si or B but no C or H leaves no faster than its vapour pressure in that functional allows (where it isn't also a reactant, and the calculated solids and 100 Pa of O2 can make it up; RPBE's is often many powers of ten above the others', and can give false etching), and the face keeps its structure. In a cycle, residues stay on top and block the face, and a solid that their chemical potentials favour is only noted. The precursor was also run by itself, on the steps that all its cycles on this face share, and once more with its metal's carbides, nitrides, oxides and phosphides free to grow and one atomic layer of the film within reach. Any carbon of its own can also become graphite, with no barrier, in a third such run, and in no other. In those three its own O, and its N except on a nitride, are crowded as its other fragments are. No other solid has a surface of its own, so the model can miss the growth of an oxide that ends a real window. The cycles ended sooner only where they repeated exactly, or were very slow to integrate. Any others are marked as still changing if their deposit varied by over 5% plus 0.005 atoms a nm² in the last 30, unless they swing. A swing's mean can depend on the time steps. The metal and each calculated compound of the film's two elements can grow, with no barrier to nucleation or to mixing, though a bare metal atom reaches a compound only through its pure solid, and one atomic layer of the earlier film can react in each cycle, or in the whole of a reactant's run by itself. Many windows rest on that depth. Si or B that nothing takes up stays adsorbed, so its dose limits itself by assumption. Bare foreign adatoms that are under 1e-20 a site name no solid, unless the face also holds islands of them, or bare carbon chains.", "crowding": "A fragment's binding weakens as in DFT's layers of it, or of one with the same two or more atoms other than H, and steeply beyond the densest, which a small cell can make too sharp for a large ligand. Any other, and NH3, is raised by the layer's spreading pressure times its van der Waals footprint, and if it's volatile by at most its binding. Any attraction in DFT's layers is left out, unless single atoms gather into islands. A gas with a calculated vapour pressure counts as volatile above 1e-4 Pa, a sharp switch that can itself start or stop the growth. Only this cycle's own layers lend their curves, so another cycle on this face may crowd the same fragment differently. A molecule that may lie on top of the layer takes almost no room, so one that evaporates slowly can pile up past a layer. A metal complex's saddle is raised as its reactants are, and any other by the mean of its two sides. There are no hydrogen bonds between unlike species, so NH3 and H2O are hindered too much. In 5678 of our rev-vdW-DF2 calculations of a fragment or a saddle in a layer of another, made after this rule was chosen, the mean rise was 0.52 eV, and 0.80 eV by this rule, whose mean error was 0.50 eV (77% of the rises' mean size). 40% of those layers were of O, CO, Cl or F, and 75% on pure metals. A full layer can jam, since a step's products need their whole size in it, which can give a false lack of growth. Growth can be very sensitive to those sizes: making one residue 7% smaller cut one cycle's a hundredfold, and giving fragments that differ only in H their own sizes, in place of one, moved some onsets by over 200 K, in several functionals alike. The model also assumes that H crowds only H, that bare metal atoms crowd only each other, that a co-reactant's own O, N, halogen, Si, B, Al or Zn species crowd only each other (but for O beside a halide or oxide precursor), and that all the rest crowd each other. In DFT's layers those groups do crowd each other. The assumption stands in for a real layer's defects and for reactions on top of it, so the groups' amounts can add up to more than a real face holds. One further run has a single group."}, "checks_against_measurements": ["This model missed our pass mark against published processes (70% of each outcome right, and temperatures within 50 K, better than guessing their median and 75% in order). So did an earlier version, whose cases guided its changes. It ran at its own doses, on flat faces, and is fitted to no case, but wasn't built blind to any. Growth counted, self-limited or not, at any temperature that the paper tried, unless one foreign solid stayed favoured. The figures are rev-vdW-DF2's. Its new cases are too few for a pass. Of 6 processes that grew the metal, it grew it in 3, but all of those are just old cases with one more dose. In 6 that grew an oxide or a nitride, it grew no metal, but nothing else either. For 7 precursors, its temperatures of decomposition were a mean 219 K from the published ones (42% of the absolute temperature; +162 K with its sign), or 120 K (23%; +40 K) if their carbon can become graphite, against 85 K for guessing their median. Many of the published ones are only upper bounds, and one is disputed. On the old cases, which are no test of the changes, it grew the metal in 19 of the 24 that did (RPBE in 4, and rev-vdW-DF2 in 2 if every adsorbate crowds every other), and wrongly in 3 of the 11 that didn't. It was off by 78 K (16%; +58 K) in 18 lowest reported temperatures of growth, against 47 K for guessing, and by 267 K (50%; +255 K) in 8 of decomposition, or 126 K (24%; +37 K) with graphite, against 86 K. Temperatures outside 50 to 650 °C count as those ends, and without graphite 9 of the 15 precursors didn't decompose below 650 °C. Most of the processes that grew the metal burn the ligands of Ru, Rh or Ir, and none confirms the model's growth from a chloride, or of a silicide or an aluminide.", "Against the tabulated enthalpies of 26 whole reactions of 12 precursors (halides, carbonyls and RuO₄), for each molecule of precursor, the mean absolute error was 1.57 eV (47% of the mean size) in rev-vdW-DF2, 1.59 (47%) in r²SCAN+rVV10, 1.94 (57%) in optB88-vdW and 1.76 (52%) in RPBE. Every one was too far uphill in every method, so the methods' spread doesn't show this error. VASP repeated three of them in all but RPBE, and was a further 0.05 to 0.36 eV uphill (2% to 13% of the error). In rev-vdW-DF2, 93 differences between them of over 0.3 eV (5.1 on average) were 15% off, and 95% had the right sign. So rev-vdW-DF2 missed our pass mark (0.5 eV and 15%). For 3 that burn two precursors' ligands, the mean absolute error was 5.53 eV (8.9% of the mean size) in rev-vdW-DF2, 4.46 (7.1%) in r²SCAN+rVV10, 5.67 (9.1%) in optB88-vdW and 4.88 (7.8%) in RPBE. So rev-vdW-DF2 missed our pass mark (the same).", "Against 15 barriers of small molecules on Ru, Rh, Ir and NiAl, derived from measurements (three are those of functionals that match molecular beams, one of them RPBE), the mean absolute error was 0.41 eV (46% of the mean size) in rev-vdW-DF2, 0.50 (55%) in r²SCAN+rVV10, 0.35 (39%) in optB88-vdW and 0.16 (18%) in RPBE. On average rev-vdW-DF2 put the 7 from the gas 0.56 eV (77%) too low, the 5 splittings on the surface 0.29 eV (31%) too low and the 3 recombinations 0.28 eV (22%) too high. In rev-vdW-DF2, 29 differences between them of over 0.2 eV (0.87 on average) were 58% off, and 86% had the right sign. So rev-vdW-DF2 missed our pass mark (0.2 eV and 25%, with differences under 50% off and 85% right in sign). RPBE met it. Trends between faces are barely tested. No measured case had a halogen, a precursor or a large ligand, or was on Mo or a silicide.", "Against 9 binding energies of H, O and small molecules on Ru, Rh and Ir, derived from measurements, the mean absolute error was 0.33 eV (29% of the mean size) in rev-vdW-DF2, 0.49 (43%) in r²SCAN+rVV10, 0.33 (29%) in optB88-vdW and 0.29 (25%) in RPBE. In rev-vdW-DF2, all of them were too strong. RPBE's error is mostly that of NH₃ and two alkanes, which it binds too weakly or not at all. In rev-vdW-DF2, 7 differences between them of over 0.2 eV (0.61 on average) were 25% off, and 100% had the right sign. So rev-vdW-DF2 missed our pass mark (0.2 eV and 25%, with differences under 50% off and 85% right in sign). Trends between faces are barely tested. No measured case had a halogen, a precursor or a large ligand, or was on Mo or a compound."], "this_network": {"fragments": 78, "steps": {"with a saddle": 126, "with no saddle on their lowest proposed path": 2, "with an estimated top": 4}, "layers": 15}, "how_steps_are_given": "Each functional's list is the reaction energy and the barrier (electronic, in eV), and log10 of the rate constant per second at 200, 300 and 400 °C. All are for the bare face, and count from reactants that lie apart, so crowding changes them. A rate is the constant times each reactant's coverage, and a landing's is for one site at its dose's pressure. The bonds and the prefactor are rev-vdW-DF2's, and the prefactor goes with the electronic barrier at 300 °C. The lists of fastest steps rank only scissions, chosen transfers and desorption, and not additions or most other reverse steps, which may be faster.", "cycle": {"simulation": "rev-vdW-DF2's at 575 °C", "outcome": "self-limited growth, with solid SiO2 favoured", "its last cycle's balance for each Mo atom, to two figures, without traces but with side reactions, which an endless supply of gas can make huge": "1.3 MoO2Br2(g) + 5.3 SiH3CH3(g) → MoSi2(s) + 0.27 MoOBr2(g) + SiBr2(g) + 2.3 SiO(g) + 7.9 H2(g) + 5.3 CH3(g)", "route": "One closed route along that cycle's net flows, for one unit of MoSi2. Others run beside it, so its net reaction needn't be the balance.", "net": {"reaction": "MoO2Br2(g) + 5 SiH3CH3(g) → MoSi2(s) + SiBr2(g) + 2 SiO(g) + 15/2 H2(g) + 5 CH3(g)", "electronic energy, and free energy at 200, 300 and 400 °C with each gas at 1 bar, in eV": {"rev-vdW-DF2": [12.29, 5.62, 4.41, 3.2], "r²SCAN+rVV10": [12.62, 5.94, 4.74, 3.53], "optB88-vdW": [12.63, 5.95, 4.75, 3.54], "RPBE": [12.3, 5.62, 4.42, 3.21]}, "agreement": "The functionals agree on the sign at 300 °C, where they differ by up to 0.34 eV, or 7% of its mean size.", "by_other_methods": {"about": "Enthalpy at 298 K, partly from measurement. The gases and the solid's free atoms are in each method, in Gaussians, with rev-vdW-DF2's vibrations. The atoms condense by their elements' measured enthalpies of sublimation (CRC Handbook, 2000), and a compound forms from its elements in rev-vdW-DF2. It has no spin–orbit coupling, whose lowering of a heavy atom would put deposition further downhill. No rate or simulation uses it. Against the tabulated enthalpies of 12 reductions of gaseous halides and oxides by H₂, the mean absolute error was 0.46 eV (20% of the mean size) in ωB97M-V, 0.55 (23%) in ωB97M(2) and 0.35 (15%) in CCSD(T). So ωB97M-V missed our pass mark (0.5 eV and 15%). On the 26 reactions by which the slabs' methods were checked, the mean absolute error was 0.72 eV (21% of the mean size) in ωB97M-V, 0.85 (25%) in ωB97M(2) and 0.32 (9.4%) in CCSD(T). On the 3 that burn ligands, the mean absolute error was 1.68 eV (2.7% of the mean size) in ωB97M-V, 1.68 (2.7%) in ωB97M(2) and 0.32 (2.1%) in CCSD(T) (on the 1 that gave a value). No scored case had Rh or Ir.", "enthalpy_at_25_°C_eV": {"CCSD(T)": 10.43, "ωB97M-V": 10.33, "ωB97M(2)": 11.34}}}, "doses": [{"dose": "MoO2Br2", "sum": "MoO2Br2(g) + 3 Si* → MoSi2(s) + SiBr2(g) + 2 O*", "steps": [{"step": "MoO2Br2(g) → MoO2Br2*", "rev-vdW-DF2": [-3.04, 0.0, 3.7, 3.6, 3.6], "r²SCAN+rVV10": [-3.33, 0.0, 3.7, 3.6, 3.6], "optB88-vdW": [-3.1, 0.0, 3.7, 3.6, 3.6], "RPBE": [-1.43, 0.0, 3.7, 3.6, 3.6]}, {"step": "MoO2Br2* → MoO2Br* + Br*", "rev-vdW-DF2": [-1.07, 0.11, 11.5, 11.7, 11.8], "r²SCAN+rVV10": [-1.29, 0.0, 13.0, 13.1, 13.1], "optB88-vdW": [-1.01, 0.15, 11.1, 11.3, 11.5], "RPBE": [-1.37, 0.11, 11.5, 11.7, 11.8], "bonds_at_the_saddle": "Mo–Br 3.33 Å", "log10_prefactor": 12.6}, {"step": "MoO2Br* → MoO2* + Br*", "rev-vdW-DF2": [-0.18, 0.18, 10.4, 10.7, 11.0], "r²SCAN+rVV10": [-0.31, 0.23, 9.8, 10.3, 10.6], "optB88-vdW": [-0.18, 0.2, 10.2, 10.6, 10.9], "RPBE": [-0.35, 0.19, 10.3, 10.7, 10.9], "bonds_at_the_saddle": "Mo–Br 2.94 Å", "log10_prefactor": 12.3}, {"step": "MoO2* → MoO* + O*", "rev-vdW-DF2": [0.28, 1.18, 0.2, 2.4, 3.9], "r²SCAN+rVV10": [0.42, 1.35, -1.7, 0.8, 2.6], "optB88-vdW": [0.26, 1.17, 0.2, 2.4, 3.9], "RPBE": [0.41, 1.38, -2.0, 0.6, 2.4], "bonds_at_the_saddle": "Mo–O 2.21 Å", "log10_prefactor": 12.7}, {"step": "MoO* → Mo(s) + O*, as at a kink, with no saddle by assumption", "reaction_energy_eV": {"rev-vdW-DF2": -0.27, "r²SCAN+rVV10": -0.16, "optB88-vdW": -0.31, "RPBE": 0.09}}, {"step": "1/2 Mo(s) + Si* → 1/2 MoSi2(s)", "times": "2", "reaction_energy_eV": {"rev-vdW-DF2": -0.72, "r²SCAN+rVV10": -0.85, "optB88-vdW": -0.66, "RPBE": -0.72}}, {"step": "Br* + Si* → SiBr*", "rev-vdW-DF2": [0.58, 0.79, 3.5, 5.0, 6.0], "r²SCAN+rVV10": [0.55, 0.84, 3.0, 4.6, 5.7], "optB88-vdW": [0.6, 0.75, 4.0, 5.4, 6.4], "RPBE": [0.61, 0.86, 2.8, 4.4, 5.5], "bonds_at_the_saddle": "Si–Br 2.42 Å", "log10_prefactor": 11.9}, {"step": "SiBr* + Br* → SiBr2*", "rev-vdW-DF2": [0.3, 0.46, 7.1, 8.0, 8.6], "r²SCAN+rVV10": [0.35, 0.57, 5.9, 7.0, 7.7], "optB88-vdW": [0.22, 0.4, 7.7, 8.4, 9.0], "RPBE": [0.43, 0.6, 5.5, 6.7, 7.5], "bonds_at_the_saddle": "Br–Si 2.45 Å", "log10_prefactor": 12.0}, {"step": "SiBr2* → SiBr2(g)", "rev-vdW-DF2": [2.22, 2.22, -5.4, -1.5, 1.2], "r²SCAN+rVV10": [2.57, 2.57, -9.2, -4.7, -1.5], "optB88-vdW": [2.19, 2.19, -5.2, -1.3, 1.4], "RPBE": [1.41, 1.41, 3.1, 5.5, 7.2], "log10_prefactor": 18.0}]}, {"dose": "SiH3CH3", "sum": "5 SiH3CH3(g) + 2 O* → 2 SiO(g) + 15/2 H2(g) + 5 CH3(g) + 3 Si*", "steps": [{"step": "SiH3CH3(g) → SiH3CH3*", "times": "5", "rev-vdW-DF2": [-0.32, 0.0, 5.1, 5.0, 5.0], "r²SCAN+rVV10": [-0.32, 0.0, 5.1, 5.0, 5.0], "optB88-vdW": [-0.38, 0.0, 5.1, 5.0, 5.0], "RPBE": [0.14, 0.14, 1.5, 1.9, 2.3]}, {"step": "SiH3CH3* → SiH2CH3* + H*", "times": "5", "rev-vdW-DF2": [-1.07, 0.37, 8.4, 8.9, 9.3], "r²SCAN+rVV10": [-1.24, 0.36, 8.4, 9.0, 9.3], "optB88-vdW": [-1.06, 0.45, 7.5, 8.2, 8.7], "RPBE": [-1.1, 0.51, 6.9, 7.7, 8.3], "bonds_at_the_saddle": "Si–H 1.69 Å", "log10_prefactor": 12.2}, {"step": "SiH2CH3* → SiHCH3* + H*", "times": "5", "rev-vdW-DF2": [-0.33, 0.26, 8.9, 9.3, 9.6], "r²SCAN+rVV10": [-0.43, 0.24, 9.1, 9.5, 9.7], "optB88-vdW": [-0.26, 0.38, 7.6, 8.2, 8.7], "RPBE": [-0.14, 0.48, 6.6, 7.4, 8.0], "bonds_at_the_saddle": "Si–H 1.82 Å", "log10_prefactor": 11.6}, {"step": "SiHCH3* → SiCH3* + H*", "times": "5", "rev-vdW-DF2": [-0.26, 0.63, 6.6, 7.7, 8.5], "r²SCAN+rVV10": [-0.34, 0.66, 6.2, 7.4, 8.2], "optB88-vdW": [-0.17, 0.65, 6.3, 7.4, 8.3], "RPBE": [-0.31, 0.59, 7.0, 8.0, 8.8], "bonds_at_the_saddle": "Si–H 2.39 Å", "log10_prefactor": 13.2}, {"step": "SiCH3* → CH3* + Si*", "times": "5", "rev-vdW-DF2": [-0.4, 1.03, 2.2, 4.1, 5.4], "r²SCAN+rVV10": [-0.34, 1.13, 1.1, 3.1, 4.6], "optB88-vdW": [-0.42, 1.04, 2.1, 3.9, 5.3], "RPBE": [-0.43, 1.05, 2.0, 3.9, 5.2], "bonds_at_the_saddle": "C–Si 2.12 Å", "log10_prefactor": 13.1}, {"step": "CH3* → CH3(g)", "times": "5", "rev-vdW-DF2": [2.84, 2.84, -12.7, -7.7, -4.2], "r²SCAN+rVV10": [2.8, 2.8, -12.2, -7.3, -3.9], "optB88-vdW": [2.82, 2.82, -12.5, -7.5, -4.1], "RPBE": [2.48, 2.48, -8.9, -4.6, -1.5], "log10_prefactor": 17.3}, {"step": "Si* + O* → SiO*", "times": "2", "rev-vdW-DF2": [-0.06, 0.78, 4.6, 6.1, 7.1], "r²SCAN+rVV10": [-0.08, 0.9, 3.3, 4.9, 6.1], "optB88-vdW": [-0.05, 0.71, 5.3, 6.6, 7.6], "RPBE": [-0.17, 0.78, 4.5, 6.0, 7.0], "bonds_at_the_saddle": "O–Si 2.95 Å", "log10_prefactor": 12.9}, {"step": "SiO* → SiO(g)", "times": "2", "rev-vdW-DF2": [2.44, 2.44, -9.0, -4.6, -1.5], "r²SCAN+rVV10": [2.8, 2.8, -12.8, -7.7, -4.2], "optB88-vdW": [2.32, 2.32, -7.7, -3.5, -0.6], "RPBE": [1.97, 1.97, -4.0, -0.4, 2.0], "log10_prefactor": 16.9}, {"step": "2 H* → H2*", "times": "15/2", "rev-vdW-DF2": [0.98, 1.68, -3.9, -0.9, 1.2], "r²SCAN+rVV10": [1.19, 1.86, -5.8, -2.5, -0.1], "optB88-vdW": [1.0, 1.76, -4.7, -1.6, 0.6], "RPBE": [0.97, 1.75, -4.6, -1.5, 0.7], "bonds_at_the_saddle": "H–H 0.95 Å", "log10_prefactor": 13.8}, {"step": "H2* → H2(g)", "times": "15/2", "rev-vdW-DF2": [0.06, 0.06, 11.5, 11.4, 11.4], "r²SCAN+rVV10": [0.06, 0.06, 11.5, 11.5, 11.4], "optB88-vdW": [0.08, 0.08, 11.3, 11.3, 11.2], "RPBE": [-0.02, 0.0, 12.3, 12.1, 12.0], "log10_prefactor": 12.0}]}]}, "competing_reactions": {"fastest_steps_of_each_reactant_and_ligand": {"MoO2Br2*": [{"step": "MoO2Br2* → MoO2Br* + Br*", "values": "as above"}, {"step": "MoO2Br2* → MoOBr2* + O*", "rev-vdW-DF2": [-0.57, 0.28, 9.8, 10.3, 10.7], "r²SCAN+rVV10": [-0.82, 0.01, 12.6, 12.6, 12.6], "optB88-vdW": [-0.5, 0.36, 8.9, 9.6, 10.0], "RPBE": [-0.47, 0.4, 8.6, 9.3, 9.8], "bonds_at_the_saddle": "Mo–O 2.54 Å", "log10_prefactor": 12.8}, {"step": "MoO2Br2* + Si* → MoO2Br* + SiBr*", "rev-vdW-DF2": [-0.5, 0.98, 1.6, 3.4, 4.7], "r²SCAN+rVV10": [-0.74, 0.87, 2.8, 4.4, 5.5], "optB88-vdW": [-0.41, 0.9, 2.4, 4.1, 5.3], "RPBE": [-0.76, 1.0, 1.3, 3.2, 4.5], "bonds_at_the_saddle": "Mo–Br 2.97 Å, Br–Si 2.42 Å", "log10_prefactor": 12.0}, {"step": "MoO2Br2* → MoO2Br2(g)", "rev-vdW-DF2": [3.04, 3.04, -13.5, -8.0, -4.2], "r²SCAN+rVV10": [3.33, 3.33, -16.6, -10.6, -6.4], "optB88-vdW": [3.1, 3.1, -14.1, -8.5, -4.6], "RPBE": [1.43, 1.43, 3.7, 6.2, 7.9], "log10_prefactor": 18.8}], "SiH3CH3*": [{"step": "SiH3CH3* → SiH3CH3(g)", "rev-vdW-DF2": [0.32, 0.32, 11.8, 12.2, 12.4], "r²SCAN+rVV10": [0.32, 0.32, 11.8, 12.2, 12.4], "optB88-vdW": [0.38, 0.38, 11.1, 11.6, 12.0], "RPBE": [-0.14, 0.0, 13.0, 13.1, 13.1], "log10_prefactor": 15.0}, {"step": "SiH3CH3* → SiH2CH3* + H*", "values": "as above"}, {"step": "SiH3CH3* → SiH3* + CH3*", "rev-vdW-DF2": [-1.09, 1.24, -1.8, 0.4, 2.0], "r²SCAN+rVV10": [-1.25, 1.25, -1.9, 0.4, 2.0], "optB88-vdW": [-1.08, 1.35, -2.9, -0.5, 1.2], "RPBE": [-1.08, 1.48, -4.3, -1.6, 0.3], "bonds_at_the_saddle": "C–Si 2.22 Å", "log10_prefactor": 11.4}]}, "the_precursor_alone": {"about": "One dose and purge of the precursor on the clean face at 400 °C, in rev-vdW-DF2's simulation.", "gases_given_off_less_taken_up_per_nm2": {"MoO2Br2(g)": -8.3, "SiBr2(g)": 5.2, "MoOBr3(g)": 2.0, "MoBr4(g)": 0.045, "SiBr4(g)": 0.02, "MoOBr2(g)": 0.007}, "left_on_each_nm2": {"O*": 15, "SiO*": 0.11}, "one_of_its_routes": "1/15 MoSi2(s) + MoO2Br2(g) → 2/15 Mo3Si(s) + 2/3 MoOBr3(g) + 4/3 O*", "steps": [{"step": "MoO2Br2(g) → MoO2Br2*", "values": "as above"}, {"step": "MoO2Br2* → MoOBr2* + O*", "values": "as above"}, {"step": "MoOBr2* → MoBr2* + O*", "rev-vdW-DF2": [-0.62, 0.28, 9.8, 10.3, 10.7], "r²SCAN+rVV10": [-0.61, 0.36, 9.0, 9.7, 10.1], "optB88-vdW": [-0.62, 0.3, 9.7, 10.2, 10.6], "RPBE": [-0.74, 0.27, 10.0, 10.4, 10.8], "bonds_at_the_saddle": "Mo–O 2.25 Å", "log10_prefactor": 12.8}, {"step": "MoBr2* → MoBr* + Br*", "times": "1/3", "rev-vdW-DF2": [-0.04, 0.53, 7.0, 8.0, 8.7], "r²SCAN+rVV10": [0.02, 0.64, 5.8, 7.0, 7.8], "optB88-vdW": [-0.09, 0.51, 7.2, 8.2, 8.8], "RPBE": [-0.21, 0.52, 7.1, 8.0, 8.7], "bonds_at_the_saddle": "Mo–Br 3.16 Å", "log10_prefactor": 12.6}, {"step": "MoBr* → Mo* + Br*", "times": "1/3", "rev-vdW-DF2": [0.69, 0.91, 2.7, 4.4, 5.6], "r²SCAN+rVV10": [0.7, 1.0, 1.8, 3.6, 4.9], "optB88-vdW": [0.69, 0.92, 2.7, 4.4, 5.6], "RPBE": [0.68, 0.97, 2.1, 3.9, 5.2], "bonds_at_the_saddle": "Mo–Br 3.28 Å", "log10_prefactor": 12.4}, {"step": "MoBr2* + Br* → MoBr3*", "times": "2/3", "rev-vdW-DF2": [0.36, 0.44, 7.4, 8.2, 8.8], "r²SCAN+rVV10": [0.48, 0.56, 6.2, 7.2, 8.0], "optB88-vdW": [0.38, 0.45, 7.3, 8.2, 8.8], "RPBE": [0.57, 0.63, 5.4, 6.6, 7.4], "bonds_at_the_saddle": "Mo–Br 2.92 Å", "log10_prefactor": 12.1}, {"step": "MoBr3* + O* → MoOBr3*", "times": "2/3", "note": "In DFT further bonds parted beyond its top.", "rev-vdW-DF2": [0.79, 0.94, 2.5, 4.2, 5.4], "r²SCAN+rVV10": [0.75, 0.91, 2.8, 4.5, 5.7], "optB88-vdW": [0.77, 0.9, 2.8, 4.5, 5.7], "RPBE": [0.91, 0.99, 1.9, 3.7, 5.0], "bonds_at_the_saddle": "Mo–O 2.96 Å", "log10_prefactor": 12.5}, {"step": "MoOBr3* → MoOBr3(g)", "times": "2/3", "rev-vdW-DF2": [3.69, 3.69, -19.2, -12.6, -7.9], "r²SCAN+rVV10": [4.02, 4.02, -22.7, -15.5, -10.4], "optB88-vdW": [3.63, 3.63, -18.6, -12.0, -7.5], "RPBE": [1.96, 1.96, -0.8, 2.6, 5.0], "log10_prefactor": 19.9}, {"step": "Mo* → Mo(s)", "times": "1/3", "reaction_energy_eV": {"rev-vdW-DF2": -0.7, "r²SCAN+rVV10": -0.64, "optB88-vdW": -0.71, "RPBE": -0.48}}, {"step": "3/4 Mo5Si3(s) → 5/4 Mo3Si(s) + Si*", "times": "0.1067", "reaction_energy_eV": {"rev-vdW-DF2": 0.75, "r²SCAN+rVV10": 0.87, "optB88-vdW": 0.73, "RPBE": 0.77}}, {"step": "1/2 Mo(s) + Si* → 1/2 MoSi2(s)", "times": "2/3", "values": "as above"}, {"step": "5/7 MoSi2(s) → 1/7 Mo5Si3(s) + Si*", "times": "0.56", "reaction_energy_eV": {"rev-vdW-DF2": 0.59, "r²SCAN+rVV10": 0.69, "optB88-vdW": 0.53, "RPBE": 0.58}}]}, "by_thermodynamics": {"about": "Each reactant's most favourable overall reaction by itself or with the film, whatever its rate, among the calculated solids and this network's gases, by rev-vdW-DF2's free energy at 300 °C.", "MoO2Br2": {"reaction": "3/2 MoSi2(s) + MoO2Br2(g) → 1/2 Mo5Si3(s) + SiO2(s) + 1/2 SiBr4(g)", "electronic energy, and free energy at 200, 300 and 400 °C with each gas at 1 bar, in eV": {"rev-vdW-DF2": [-4.03, -3.36, -3.23, -3.11], "r²SCAN+rVV10": [-4.63, -3.96, -3.84, -3.71], "optB88-vdW": [-4.32, -3.65, -3.52, -3.4], "RPBE": [-2.99, -2.32, -2.19, -2.07]}, "agreement": "The functionals agree on the sign at 300 °C, where they differ by up to 1.65 eV, or 52% of its mean size."}, "SiH3CH3": {"reaction": "SiH3CH3(g) → SiC(s) + 3 H2(g)", "electronic energy, and free energy at 200, 300 and 400 °C with each gas at 1 bar, in eV": {"rev-vdW-DF2": [-0.01, -1.2, -1.38, -1.57], "r²SCAN+rVV10": [0.08, -1.11, -1.29, -1.48], "optB88-vdW": [0.03, -1.17, -1.35, -1.53], "RPBE": [0.6, -0.59, -0.77, -0.96]}, "agreement": "The functionals agree on the sign at 300 °C, where they differ by up to 0.61 eV, or 51% of its mean size."}}, "decomposition_in_the_gas": {"method": "Single points in Gaussian bases in our DFT code, on PBE0-D3(BJ) structures, for the single steps that a search with the learned potential OrbMol-v2 found likeliest. Saddles have transition-state theory's rates, and bonds that break without one a ceiling, from rejoining at every collision. The rates are for 10 Pa of the vapour in 100 Pa of N2, and are forward ones alone, so less is lost where the products rejoin. Surfaces, chains and routes of several steps aren't counted, and can be far faster. Against 5 measured rates of silanes' and aluminium alkyls' eliminations at high pressure, the rates were off by a mean factor of 18.1 in ωB97M-V, 19.8 in PBE0-D3(BJ) and 86.0 in r²SCAN-D4. As free-energy barriers, in ωB97M-V, 8 differences between them of over 0.2 eV (0.68 on average) were 29% off, and 100% had the right sign. So ωB97M-V missed our pass mark (tenfold, with differences under 50% off and 85% right in sign). No transition metal's rate was checked, nor the slowing at low pressure. These rates aren't in the simulation.", "MoO2Br2": {"fastest_at_400_°C": "MoO2Br2 → MoO2Br + Br", "log10 of a ceiling on the calculated channels' forward rate per second at 200, 300 and 400 °C": {"ωB97M-V": [-20.3, -14.4, -10.3], "PBE0-D3(BJ)": [-22.4, -16.1, -11.7], "r²SCAN-D4": [-24.1, -17.5, -12.9], "ωB97M(2)": [-22.9, -16.5, -12.0], "CCSD(T)": [-22.0, -15.8, -11.5]}}, "SiH3CH3": {"fastest_at_400_°C": "SiH3CH3 → SiHCH3 + H2", "doubts": ["This molecule is one of the check's. At 915 °C and high pressure, ωB97M-V's rate for single molecules is 1.8 times too slow."], "log10 of the calculated channels' forward rate per second at 200, 300 and 400 °C": {"ωB97M-V": [-14.1, -9.2, -5.7], "PBE0-D3(BJ)": [-12.9, -8.2, -4.9], "r²SCAN-D4": [-12.6, -7.9, -4.7], "ωB97M(2)": [-15.1, -10.0, -6.4], "CCSD(T)": [-14.6, -9.5, -6.0]}}}}, "simulated_growth": {"about": "Simulated every 25 °C. Growth is the metal's atoms a nm² in the last cycle, and counts from 0.15. It's unlimited, as in chemical vapour deposition, if it's over 30 or if a dose of the precursor by itself still deposits over a quarter as much after 200 to 1,900 s of it, on the shared steps, which lack any traps or routes that this cycle's add. That deposit may then still be changing, by tenfold or more. What one reactant deposits otherwise is named at about that share, and etching is a net loss of the metal. Such rates assume an endless supply of gas. Self-limited growth needn't be saturated, since the cycle may clear the residues that stop a reactant by itself. A window is where growth is self-limited, the metal's share of the deposit is within 9 at.% of the film's, the precursor doesn't go on depositing with its residues, and no foreign solid is named. One is named only if it's favoured at the end of every dose (in unlimited growth, of the precursor's), among the elements and the incomplete set of compounds, nearly all binary, that were calculated. The face also has to hold over one atom a nm² of each of its foreign elements, even if only in whole ligands, so a solid may be favoured within a window too. Of several, the one that gains most for each of its atoms is named, though another may be more stable. Where the cycles swing, and no solid passes that test in all of them, one that passes it in over half of them is named. Wherever growth passed those tests as self-limited, up to five cycles were also run with the precursor's dose 100 times as long, and likewise with that of any co-reactant with Al or Zn. The precursor's part of a deposit is its metal, and that co-reactant's is all the rest. Unless that part was then under 4.5 atoms a nm², or under 7.5 times the usual growth, whole runs followed with the dose 10 and 100 times as long, and one that swings gives its mean. A rise from one length to the next is steep if each usual dose's length adds over 0.15 atoms a nm², and over a quarter of the usual growth. Growth doesn't count as self-limited where that part passes 45 atoms a nm² (80 for the precursor on a metal, with a co-reactant of Si or B, or with one of Al or Zn where the precursor alone deposits under 0.15) with or after a steep rise, even if it then levels off. Where the hundredfold dose gave under 45, but over 13.5 and over 22.5 times the usual growth, a dose 1,000 times as long was run too, which counts only if its own rise is steep. All those runs start from the clean face, which a longer dose can poison sooner, so a rise can be missed. The amounts are given up to 400 °C, and not for the further runs. All four functionals put every checked deposition from a halide, a carbonyl or RuO4 too far uphill, by about half of its enthalpy's mean size, so a lack of growth, or etching, may be false even where they agree.", "doubt": "SiO leaves as fast as its vapour pressure in the model allows at 550 to 650 °C in rev-vdW-DF2; 550 to 650 °C in optB88-vdW; 425 to 475 °C in RPBE. That rate is an upper bound, and the pressure can be several powers of ten off, so any etching, onset or end of growth there is unsure. At 325 °C in rev-vdW-DF2 the cycles don't settle, but swing, and their mean is given. Such swings need the model's uniform layer, and may not be real. Near or below the simulated amounts of O*, DFT's layers rebuild the face or react, so their saturation is unsure, and a real face may go on reacting.", "rev-vdW-DF2": {"outcomes": {"50 to 175 °C": "no growth of MoSi2, with solid SiO2 favoured", "200 to 325 °C": "no growth of MoSi2, with solid C favoured", "350 to 550 °C": "no growth of MoSi2, with solid SiO2 favoured", "575 to 625 °C": "self-limited growth, with solid SiO2 favoured", "650 °C": "self-limited growth"}, "°C": [100, 150, 200, 250, 300, 350, 400], "Mo in a cycle": [0, 0, 0, 0, 0, 0, 0], "Si in a cycle": [0, 0, 0, 0, 0.04, 0, 0.03], "Mo from the precursor alone": [0, 0, 0, 0, 0, 0, 0], "still_changing_in_the_last_cycle": "525 °C", "earlier_cycles_that_did_grow_where_the_last_doesn't,_if_ten_or_more": {"50 °C": 12}, "where_the_layer_swings_from_cycle_to_cycle_so_that_the_last_ones'_mean_is_given": "325 °C", "at_400_°C_where_the_cycles_give_no_growth": {"left_on_each_nm2": {"O*": 15, "SiCH3*": 4.9, "SiBrCH3*": 0.44, "SiO*": 0.37}, "most_limiting_step": "None was confirmed. Making SiCH3* + H* → CH4* + Si* ten times faster both ways raises the growth a few cycles later from 1.2e-08 to 9.9e-07, the most of 24 tried that pile up no residue, but that gain fades. Over the last 20 of 200 more cycles the mean growth is about 0 with that haste, and about 0 without. No other step was followed so long."}}, "r²SCAN+rVV10": {"outcomes": {"50 to 650 °C": "no growth of MoSi2, with solid SiO2 favoured"}, "°C": [100, 150, 200, 250, 300, 350, 400], "Mo in a cycle": [0, 0, 0, 0, 0, 0, 0], "Si in a cycle": [0, 0, 0, 0, 0, 0, 0], "Mo from the precursor alone": [0, 0, 0, 0, 0, 0, 0], "still_changing_in_the_last_cycle": "450 °C", "earlier_cycles_that_did_grow_where_the_last_doesn't,_if_ten_or_more": {"75 °C": 12}, "at_400_°C_where_the_cycles_give_no_growth": {"left_on_each_nm2": {"O*": 15, "SiCH3*": 2.2, "SiBrCH3*": 1.1, "SiBr2CH3*": 1.0}}}, "optB88-vdW": {"outcomes": {"50 to 225 °C": "no growth of MoSi2, with solid SiO2 favoured", "250 to 325 °C": "no growth of MoSi2, with solid C favoured", "350 to 575 °C": "no growth of MoSi2, with solid SiO2 favoured", "600 to 650 °C": "self-limited growth, with solid SiO2 favoured"}, "°C": [100, 150, 200, 250, 300, 350, 400], "Mo in a cycle": [0, 0, 0, 0, 0, 0, 0], "Si in a cycle": [0, 0, 0, 0, 0.014, 0, 0], "Mo from the precursor alone": [0, 0, 0, 0, 0, 0, 0], "still_changing_in_the_last_cycle": "350 °C", "at_400_°C_where_the_cycles_give_no_growth": {"left_on_each_nm2": {"O*": 15, "SiO*": 5.3, "Si*": 1.3}}}, "RPBE": {"outcomes": {"50 to 425 °C": "no growth of MoSi2, with solid SiO2 favoured", "450 to 500 °C": "self-limited growth, off the film's composition, with solid SiO2 favoured", "525 to 575 °C": "no growth of MoSi2, with solid SiO2 favoured", "600 °C": "self-limited growth, off the film's composition, with solid SiO2 favoured", "625 °C": "no growth of MoSi2; a dose converts or removes nearly all of the main solid within reach, so the amounts may depend on that assumed depth", "650 °C": "self-limited growth, off the film's composition; a dose converts or removes nearly all of the main solid within reach, so the amounts may depend on that assumed depth"}, "°C": [100, 150, 200, 250, 300, 350, 400], "Mo in a cycle": [0.011, 0.0054, 0, 0, 0, 0, 0.03], "Si in a cycle": [-0.0068, 0, 0, 0, 0.025, 0.1, 0.061], "Mo from the precursor alone": [0.009, 0, 0.0051, 0, 0, 0, -0.0065], "still_changing_in_the_last_cycle": "300 and 375 to 400 °C", "earlier_cycles_that_did_grow_where_the_last_doesn't,_if_ten_or_more": {"150 °C": 15}, "at_400_°C_where_the_cycles_give_no_growth": {"left_on_each_nm2": {"O*": 13, "SiO*": 2.1, "H*": 0.14}, "most_limiting_step": "SiO* → SiO(g), in the dose and purge of SiH3CH3. Its barrier on the bare face is 1.97 eV. Made ten times faster both ways, it raises the growth a few cycles later from 0.029 to 0.11, the most of 1 tried that pile up no residue. Over the last 20 of 200 more cycles the mean growth is 0.079 with that haste, and 0.022 without. The gas's vapour pressure may be what limits it."}}, "rev-vdW-DF2, if every adsorbate crowds every other": {"50 to 600 °C": "no growth of MoSi2, with solid SiO2 favoured", "625 °C": "self-limited growth, with solid SiO2 favoured", "650 °C": "self-limited growth"}, "rev-vdW-DF2, if a metal atom can join or leave the film with one halogen, as at a kink": {"50 to 200 °C": "no growth of MoSi2, with solid SiO2 favoured", "225 to 325 °C": "no growth of MoSi2, with solid C favoured", "350 to 550 °C": "no growth of MoSi2, with solid SiO2 favoured", "575 to 625 °C": "self-limited growth, with solid SiO2 favoured", "650 °C": "self-limited growth"}}, "one_simulated_cycle": {"about": "Cycle 20 of rev-vdW-DF2's simulation at 575 °C, on each nm². Only the largest amounts are given.", "doses": [{"dose": "MoO2Br2", "gases_given_off_less_taken_up": {"MoO2Br2(g)": -0.28, "SiBr2(g)": 0.21, "SiO(g)": 0.15, "MoOBr2(g)": 0.057, "MoO2Br(g)": 0.0086}, "left_after_its_purge": {"O*": 14, "SiO*": 5.6, "Si*": 0.33}, "change_in_solids": {"MoSi2(s)": 0.21}}, {"dose": "SiH3CH3", "gases_given_off_less_taken_up": {"H2(g)": 1.7, "SiH3CH3(g)": -1.1, "CH3(g)": 1.1, "SiO(g)": 0.32}, "left_after_its_purge": {"O*": 14, "SiO*": 5.2, "Si*": 1.5}, "change_in_solids": {}}]}, "simulated_window_up_to_400_°C": {"rev-vdW-DF2": "none", "r²SCAN+rVV10": "none", "optB88-vdW": "none", "RPBE": "none", "agreement": "No functional has one.", "rev-vdW-DF2, if every adsorbate crowds every other": "none", "rev-vdW-DF2, if a metal atom can join or leave the film with one halogen, as at a kink": "none"}}